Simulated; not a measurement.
{"capacitor": "A film of wurtzite Al₀.₆₇Sc₀.₃₃N (0001), 8 cation planes thick, at the polar bulk's lattice, between N-ended TiN(111) electrodes", "model": "It's a periodic stack at 0 K, which starts as one domain with abrupt, coherent interfaces, though the search may move their outermost anions. One slab of the electrode joins the film's top to the next image's bottom, which shorts the capacitor. The cell's area is 27.6 Å², each plane has 3 of the film's cations, and the electrodes are strained onto it. The alloy is one ordered arrangement, with the same composition in every layer, and its rarer cations in zigzag chains of neighbours across the film, so its gap can differ from a random alloy's. Unless a change is named, the film starts stoichiometric, in whole bilayers. Polarisation is counted from the flat, layered form's, so it points to the metal-polar face.", "method": "Plane-wave PAW DFT in VASP 6.6.1 at 520 eV, with 6 irreducible k-points, Gaussian smearing of 0.15 eV and no spin. For each face the learned potential PET-MAD proposed structures, from a basin-hopping search of the registry and the outermost atoms' places, at one orientation of the electrode. Where it found several low ones, they were ranked by three DFT steps each, in a film of 6 cation planes whose middle was held as in the bulk. The whole stack's atoms and its third cell vector were then relaxed in r²SCAN+rVV10, with PET-MAD proposing the steps. Every other method is a single point on that structure. A barrier is the distance from the Fermi level to the film's band edge, extrapolated to its outermost cations along the straight line of the electrostatic potential at its middle's atoms, whose slope is the field. In a polar (001) fluorite that line is fitted with a tail from each face, which falls to 31% a plane, so its field is the one that the middle would have without the faces' distortions. r²SCAN+rVV10's edges are those of a crystal that repeats the film's middle, on a Γ-centred mesh and without spin–orbit coupling. Each other method's edges are those, moved by its difference from r²SCAN+rVV10 in the bulk. r²SCAN+rVV10, PBEsol, LDA and RPBE, whose gaps are too small, are each self-consistent in the whole stack, as is TASK, whose gap is wider. The values with HSE06's edges keep r²SCAN+rVV10's potential and Fermi level in the stack. The polarisation is the Berry phase of the crystal that repeats the middle, and the displacement field adds the electrons' response to the film's field, by PBEsol's optical permittivity. A layer's offset is null where it lacks a fifth or more of the bulk's anions. A contact is a pair within 1.2 times the sum of its covalent radii, and isn't a bond where anions lie between two metals.", "known_errors": "These ideal interfaces miss our marks against measured ones, which are rough, oxidised and full of defects. Our 52 barriers with HSE06's edges are a mean of 0.6 eV (28%) off, counting three that we couldn't calculate as wholly wrong, and their changes between electrodes 0.47 eV (94%), with 71% of signs right. In GaN the Fermi level always came out too near the valence band, by up to 1.2 eV. In our own tests, HSE06 in the whole stack differed from its edges alone by a mean of 0.15 eV, and by up to 0.7 (25%). An electrode twice as thick moved two stacks' barriers by up to 0.07 eV (3%), and Quantum ESPRESSO matched VASP's PBEsol barriers to a mean of 0.01 eV (under 1%). The barriers' changes on switching also miss our mark. Eight are a mean of 0.7 eV (130%) from measured ones, which is worse than guessing no change. SrRuO₃'s screening length on BaTiO₃ is 2.1 and 3.4 times two measured ones. An electrode twice as thick moved two stacks' changes by 0.05 eV (14 and 10%). Faces of nearly the same energy can have very different barriers, and the search can miss a lower one. Between HfO₂, Hf₀.₅Zr₀.₅O₂ and ZrO₂ on one electrode, beyond the usual shift between those films, 30% of the barriers differed by over 0.25 eV (14% of their mean), and the worst by 2.5 eV, which can reverse the change on switching. So such a difference may come from the face that was found, and not from the film or electrode.", "numerical_checks": "The relaxation took 4 DFT points, and left a largest force of 0.021 eV/Å. A single point with spin ended with no moment over 0.05 µB. A finer k-mesh moves PBEsol's barriers by up to 0.006 eV (0.2% of its gap), and the voltage across the film from 0.019 to 0.023 V.", "doubts": ["The electrode is strained by up to 5.6%."], "the_film's_bulk": {"lattice": "stress-free", "atoms_in_its_cell": 12, "that_cell's_r²SCAN+rVV10_edges_A": [5.636, 5.657, 4.96], "angles_deg": [90.0, 90.0, 119.9], "gaps_eV": {"r²SCAN+rVV10": 3.28, "PBEsol": 2.8, "LDA": 2.75, "RPBE": 2.94, "TASK": 3.93, "HSE06": 4.2}, "the_polar_phase's_r²SCAN+rVV10_polarisation_across_the_film_uC_per_cm2": 106.3, "its_PBEsol_optical_permittivity": 5.7}, "the_electrodes": {"crystal": "rock-salt TiN", "face": "N-ended TiN(111)", "r²SCAN+rVV10_bulk_a_b_c_A": [4.222, 4.222, 4.222], "principal_strains_to_fit_the_film_percent": [-5.1, -5.6], "atomic_planes": 11, "atoms_in_its_first_plane": {"N": 4}}, "on_switching": {"about": "The downward state is the upward one inverted. Each polarity has its own lowest interfaces, so these include any change in their bonding or registry, which a real electrode may not follow. The effective screening length is ε₀ times the barrier's change over the displacement field's, and is negative where that bonding outweighs the imperfect screening.", "either_electrode": {"electron_barrier_with_the_polarisation_pointing_away_less_towards_it_eV": {"r²SCAN+rVV10": -0.02, "PBEsol": -0.02, "LDA": -0.01, "RPBE": -0.01, "TASK": -0.08, "the_methods_agree_in_sign": "too close to tell", "PBEsol_on_a_finer_k-mesh": -0.02}, "r²SCAN+rVV10_effective_screening_length_A": -0.001}}, "polarised_upwards": {"outcome": "It stays polar, with 100% of the bulk's polarisation across its middle.", "between_the_outermost_cation_planes_A": 17.42, "barriers_at_the_bottom_and_top_eV": {"HSE06's edges on r²SCAN+rVV10's line-up": {"for_electrons": [2.84, 2.86], "for_holes": [1.35, 1.33]}, "r²SCAN+rVV10": {"for_electrons": [2.5, 2.52], "for_holes": [0.77, 0.76]}, "PBEsol": {"for_electrons": [2.11, 2.13], "for_holes": [0.68, 0.66]}, "LDA": {"for_electrons": [2.09, 2.1], "for_holes": [0.65, 0.64]}, "RPBE": {"for_electrons": [2.24, 2.25], "for_holes": [0.69, 0.69]}, "TASK": {"for_electrons": [3.01, 3.09], "for_holes": [0.91, 0.83]}, "PBEsol_on_a_finer_k-mesh": {"for_electrons": [2.11, 2.13], "for_holes": [0.69, 0.66]}}, "upward_field_in_the_film_MV_per_cm": {"r²SCAN+rVV10": 0.1, "PBEsol": 0.1, "LDA": 0.1, "RPBE": 0.0, "TASK": 0.4}, "r²SCAN+rVV10_in_the_middle": {"upward_polarisation_of_its_structure_at_no_field_uC_per_cm2": 106.1, "upward_displacement_field_uC_per_cm2": 106.2, "strain_across_the_film_percent": 0.1}, "r²SCAN+rVV10_cation_planes_from_the_bottom": {"height_A": [0.0, 2.48, 4.98, 7.47, 9.95, 12.42, 14.89, 17.42], "cations'_offset_above_their_layer's_anions_A": [0.44, 0.52, 0.51, 0.51, 0.51, 0.49, 0.5, 0.56], "that_offset_in_the_bulk_A": [0.5, 0.5, 0.5, 0.5, 0.5, 0.5, 0.5, 0.5], "states_at_the_Fermi_level_per_eV_and_cation": [0.0099, 0.0019, 0.00024, 5.4e-05, 6.5e-05, 0.00018, 0.0013, 0.0041], "cations'_mean_Bader_charge_e": [2.24, 2.24, 2.23, 2.23, 2.23, 2.23, 2.23, 2.24]}, "r²SCAN+rVV10_interfaces": {"bottom": {"outermost_cations_to_the_electrode's_first_plane_A": 2.19, "that_plane's_buckling_A": 0.22, "outermost_non-metals'_heights_beyond_those_cations_A": {"N": [-0.11, 0.69, 0.74]}, "contacts_from_the_film_to_the_electrode": [{"pair": "N–N", "per_nm2": 7.2, "shortest_and_mean_A": [1.44, 1.44]}, {"pair": "Sc–N", "per_nm2": 3.6, "shortest_and_mean_A": [2.15, 2.15]}, {"pair": "N–Ti", "per_nm2": 3.6, "shortest_and_mean_A": [2.75, 2.75]}, {"pair": "Sc–Ti", "per_nm2": 10.9, "shortest_and_mean_A": [3.38, 3.5]}], "Bader_charge_of_the_electrode's_nearer_half_e_per_nm2": -1.95, "outermost_non-metals'_mean_Bader_charges_e": {"N": -1.59}, "search": "PET-MAD relaxed 192 structures, and DFT tried 3. In J/m² over the chosen one they had 0.04, 0.16, 0.00 in r²SCAN+rVV10, roughly, and -0.60, -0.36, 0.00 on PET-MAD."}, "top": {"outermost_cations_to_the_electrode's_first_plane_A": 1.95, "that_plane's_buckling_A": 0.04, "outermost_non-metals'_heights_beyond_those_cations_A": {"N": [-0.57, -0.57, -0.55]}, "contacts_from_the_film_to_the_electrode": [{"pair": "Al–N", "per_nm2": 3.6, "shortest_and_mean_A": [1.97, 1.97]}, {"pair": "Sc–N", "per_nm2": 10.9, "shortest_and_mean_A": [2.37, 2.39]}, {"pair": "Al–Ti", "per_nm2": 3.6, "shortest_and_mean_A": [3.11, 3.11]}, {"pair": "Sc–Ti", "per_nm2": 10.9, "shortest_and_mean_A": [3.2, 3.2]}], "Bader_charge_of_the_electrode's_nearer_half_e_per_nm2": -5.64, "outermost_non-metals'_mean_Bader_charges_e": {"N": -2.19}, "search": "PET-MAD relaxed 192 structures, and DFT tried 3. In J/m² over the chosen one they had 0.00, 0.00, 0.08 in r²SCAN+rVV10, roughly, and 0.00, 0.01, 0.12 on PET-MAD."}}, "r²SCAN+rVV10_structure": {"formula": "N48Sc8Al16Ti20", "cell_A": [[5.636, 0.0, 0.0], [-2.818, 4.905, 0.0], [0.24, -0.754, 33.902]], "only_these_atoms_are_printed": "those from 0.7 Å inside the outermost cations' planes to 3.7 Å outside", "atoms_x_y_z_A": "Ti 3.07 1.59 -3.29; Ti 0.30 1.60 -3.28; Ti 1.67 4.11 -3.24; Ti -1.13 4.04 -3.20; N 0.27 4.90 -2.31; N -2.54 4.89 -2.29; N 1.64 2.46 -2.09; N -1.17 2.37 -2.08; N 1.68 2.97 -0.74; N -1.13 1.98 -0.69; Sc 5.59 0.03 -0.16; Al -0.04 3.31 0.08; Al 2.78 1.66 0.08; N 1.95 0.04 0.11; N 0.08 3.19 16.85; N 2.88 1.79 16.85; N 5.51 0.03 16.87; Al -0.93 1.67 17.26; Al 1.89 3.30 17.37; Sc 1.89 0.03 17.63; N 1.90 3.29 19.34; N -0.93 3.30 19.37; N 3.32 0.82 19.37; N 0.51 0.85 19.38; Ti -0.91 1.66 20.37; Ti 1.92 1.66 20.38; Ti 0.50 4.11 20.38; Ti -2.33 4.12 20.39"}}, "run_times": ["r²SCAN+rVV10 relaxation of the film's bulk crystal in VASP (12 atoms): 1,844 s on 32 vCPUs (AMD EPYC).", "r²SCAN+rVV10, PBEsol, LDA, RPBE, TASK band edges of the film's bulk crystal in VASP (12 atoms): 82 s on 32 vCPUs (Intel Xeon).", "HSE06 band edges of the film's bulk crystal in VASP (12 atoms): 927 s on 32 vCPUs (AMD EPYC).", "r²SCAN+rVV10 Berry phases and PBEsol optical permittivity of the film's bulk crystal in VASP (12 atoms): 672 s on 32 vCPUs (AMD EPYC).", "r²SCAN+rVV10 relaxation of an electrode's bulk crystal in VASP (8 atoms): 752 s on 16 vCPUs (AMD EPYC).", "search for an interface's structure with the learned potential PET-MAD, 2 runs (68 atoms): 278 to 401 s each on 32 vCPUs (AMD EPYC, Intel Xeon).", "first relaxation of a capacitor with the learned potential PET-MAD, 6 runs (80 to 92 atoms): 18 to 49 s each on 8 vCPUs (AMD EPYC).", "r²SCAN+rVV10 relaxation of a capacitor in VASP, with steps from PET-MAD, 6 runs (80 to 92 atoms): 1,393 to 2,487 s each on 32 vCPUs (AMD EPYC, Intel Xeon).", "r²SCAN+rVV10 single point of a capacitor in VASP, with Bader charges by critic2 (92 atoms): 770 s on 32 vCPUs (Intel Xeon).", "PBEsol, LDA, RPBE single points of a capacitor in VASP (92 atoms): 690 s on 32 vCPUs (AMD EPYC).", "PBEsol single point of a capacitor in VASP (92 atoms): 710 s on 32 vCPUs (AMD EPYC).", "r²SCAN+rVV10 single point of a capacitor with spin in VASP (92 atoms): 2,076 s on 32 vCPUs (Intel Xeon).", "TASK single point of a capacitor in VASP (92 atoms): 584 s on 32 vCPUs (AMD EPYC).", "r²SCAN+rVV10 band edges and Berry phase of a crystal that repeats the film's middle in VASP (12 atoms): 78 s on 32 vCPUs (Intel Xeon)."]}